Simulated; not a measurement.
{"formula": "Rb4OsO4", "space_group": "I4/m", "property": "a calculation that gave no result", "of": {"calculation": "magnetocrystalline anisotropy", "settings": {"functional": "r2SCAN", "self-consistent": false}}, "method": {"name": "magnetocrystalline anisotropy, for the crystal as relaxed in r²SCAN", "program": "dft"}, "notes": ["The remaining notes are on the crystal's structure and ground state.", "With spin–orbit coupling a gap in r²SCAN is usually too narrow, so it needn't be nearer the real one than the gap without.", "The magnetic orders were compared without spin–orbit coupling, which is strong on Os, and can change which is lowest.", "r²SCAN can choose the wrong magnetic order, or give one to a crystal that really has none."], "caution": "The crystal's structure or ground state is in some doubt; see the notes after the results.", "structure": {"cell": {"a": 8.12, "c": 5.68}, "sites": [["Rb", "8h", 0.2067, 0.4071, 0], ["Os", "2a", 0, 0, 0], ["O", "8h", 0.0709, 0.777, 0]], "relaxed_in": "r²SCAN", "starting_structure": "a calculated one from the Alexandria database"}, "ground_state": {"method": "r²SCAN", "program": "dft", "energy_above_hull_meV_per_atom": 0, "magnetic_order": "antiferromagnetic"}, "notes_on_the_results": {"notes": ["The anisotropy is not settled, since second variation couldn't be solved, and self-consistent runs alone aren't made for an order of so low a symmetry. The finest k-mesh has 32 points, with a smearing of 0.05 eV.", "The remaining notes are on the crystal's structure and ground state.", "Without a U, the gap in r²SCAN of a compound with moments on an open d shell can be several times too narrow."]}, "run_times": {"this_calculation": ["r²SCAN single point with force-theorem magnetic anisotropy, stopped by an error (18 atoms, 32 k-points, spin-polarised): 43 s on 16 vCPUs (Intel Xeon).", "r²SCAN single point (18 atoms, 32 k-points, spin-polarised): 24 s on 16 vCPUs (Intel Xeon).", "pymatgen, Ewald sums of magnetic dipoles: 1 s on 4 vCPUs (AMD EPYC).", "Together these used 18 vCPU-minutes."]}}